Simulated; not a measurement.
{"formula": "CrPd9Al2", "space_group": "P4/mmm", "property": "Bader charges", "method": {"name": "r²SCAN, with Bader's analysis of the density", "program": "our DFT code", "known_error": "In our tests on over 100 crystals, our DFT code's and VASP's mean charges of an element differed by 0.01 e in the median, and by about 0.3 e at most, in perchlorates, where our DFT code's match a calculation with all the electrons."}, "notes": ["Sites are numbered by element in the order of the structure's list, and are given only where an element's atoms differ by 0.05 e or more.", "A Bader charge is not an oxidation state: in a salt it's usually smaller, and in an alloy it also counts how the atoms share the space.", "Our own script averages the atoms' charges, and gives any maximum of the density on a bond between two like atoms of a non-metal or metalloid to those atoms.", "Electrons between the atoms, as in an electride, count as an atom's unless the density has a maximum there.", "The remaining notes are on the crystal's structure and ground state.", "r²SCAN puts the magnetic metals Cr, Fe and Co too low in energy beside many of their compounds, so one that has been made can seem unstable, most of all where that element is among its competing phases.", "r²SCAN can give a metal moments that are too large, or that the real one lacks, and can choose the wrong order."], "structure": {"cell": {"a": 3.889, "c": 11.573}, "sites": [["Cr", "1a", 0, 0, 0], ["Pd", "1c", 0.5, 0.5, 0], ["Pd", "2e", 0, 0.5, 0.5], ["Pd", "2h", 0.5, 0.5, 0.3337], ["Pd", "4i", 0, 0.5, 0.1688], ["Al", "2g", 0, 0, 0.3363]], "relaxed_in": "r²SCAN", "starting_structure": "a calculated one from the Alexandria database"}, "values": {"mean_charges_e": {"Cr": 1.03, "Pd": -0.5, "Al": 1.74}, "charges_of_unlike_sites_e": {"Pd1": -0.36, "Pd2": -0.62, "Pd3": -0.55, "Pd4": -0.45}, "mean_basin_volumes_Å3": {"Cr": 10.7, "Pd": 16.6, "Al": 7.3}}, "ground_state": {"method": "r²SCAN", "program": "our DFT code", "energy_above_hull_meV_per_atom": 31, "magnetic_order": "antiferromagnetic"}, "run_times": {"this_property": ["Our DFT code, r²SCAN single point with Bader charges (24 atoms, 294 k-points, spin-polarised): 87 s on 16 vCPUs (AMD EPYC)."]}}